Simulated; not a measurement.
{"formula": "La5IrGe2", "space_group": "Pnma", "property": "Mössbauer parameters", "of": {"nucleus": "193Ir"}, "method": {"name": "r²SCAN", "program": "dft", "known_error": "These runs use the DFT code's usual PAW data, as the ground state did."}, "notes": ["The hyperfine field rests on the calculated magnetic order, leaves out its orbital and dipolar parts, which can be as large, and isn't given as a value. It has hardly been tested at this nucleus, and may be several times off.", "Spin–orbit coupling is left out, which can move the gradients at and beside Ir. In our tests it moved some heavy elements' by next to nothing, and Bi's in Bi₂Se₃ by over half.", "The gradients are those of the magnetic state, whose order, uneven filling of the orbitals or slight distortion can give a site a gradient or an asymmetry that the structure's symmetry forbids."], "caution": "The crystal's structure or ground state is in some doubt; see the notes after the results.", "structure": {"cell": {"a": 12.734, "b": 8.982, "c": 8.195}, "sites": [["La", "4c", 0.0004, 0.25, 0.0412], ["La", "4c", 0.215, 0.25, 0.3259], ["La", "4c", 0.293, 0.25, 0.846], ["La", "8d", 0.0706, 0.03, 0.6783], ["Ir", "4c", 0.4846, 0.25, 0.0664], ["Ge", "8d", 0.1716, 0.5056, 0.0542]], "relaxed_in": "r²SCAN", "starting_structure": "a guess, made by putting other elements into another crystal's structure, and relaxing or resizing it with learned potentials"}, "values": {"sites": {"Ir": {"isomer_shift_mm_per_s": 3.06, "quadrupole_splitting_mm_per_s": 6.05, "Vzz_1e21_V_per_m2": 36.0, "asymmetry": 0.75, "Vzz_axis": "along b", "contact_hyperfine_field_T": null}}}, "ground_state": {"method": "r²SCAN", "program": "dft", "energy_above_hull_meV_per_atom": 0, "magnetic_order": "ferromagnetic", "kind_of_order_is_decided_in_this_method": false}, "notes_on_the_results": {"notes": ["The parameters are for atoms at rest. Velocities are for the γ ray of 73 keV. The splitting has the sign of eQVzz, for the ground level's tabulated quadrupole moment Q of +751 mb (Stone, IAEA, INDC(NDS)-0833, 2021).", "At Ir the calculation gives a contact hyperfine field of +1.3 T, counted as positive along the crystal's net spin moment.", "By Löwdin's projections in the DFT code, Ir's d orbitals hold 8.00 electrons, and dxy + dx²−y² − (dxz + dyz)/2 − dz² is +0.05, with z along the axis of Vzz. These counts move charge from anions to cations, so they compare only between sites with like neighbours, and to about 0.03 electron. A positive imbalance makes Vzz more positive, but uneven p orbitals, which aren't counted, often outweigh it.", "The isomer shift is against Ir metal, from the density at the nucleus by a straight line that is fitted to the measured shifts of 7 sites. So few sites make the known error itself unsure, and five of them are complex ions, which we calculated in salts of our own choice.", "The remaining notes are on the crystal's structure and ground state.", "The magnetic order is undecided, since a rougher run with opposed spins, which are slight within the atomic spheres, ended near or below parallel spins and wasn't followed up. DFT often gives a metal weak moments that the real one lacks, so this one's may not be real."]}, "run_times": {"this_property": ["r²SCAN single point with electric field gradients (32 atoms, 120 k-points, spin-polarised): 11 min on 16 vCPUs (Intel Xeon).", "r²SCAN single point with electric field gradients on a coarser k-mesh as a check (32 atoms, 72 k-points, spin-polarised): 3.4 min on 16 vCPUs (Intel Xeon).", "r²SCAN single point (32 atoms, 96 k-points, spin-polarised): 2.2 min on 16 vCPUs (AMD EPYC).", "Together these used 4.5 vCPU-hours."]}}